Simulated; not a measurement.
{"formula": "PbB2O3F2", "space_group": "P31m", "property": "band gap", "method": {"name": "HSE06, without phonons or spin–orbit coupling, but for the values that name the coupling", "program": "dft", "known_error": "In our tests on ten halides of Tl or Pb, HSE06 without spin–orbit coupling missed the measured gap by 0.3 eV on average, either way."}, "notes": ["HSE06's band edges were sought on its k-mesh, at points where the ground state's bands lie at or near their edges, and where its own levels pointed to a narrower gap. So a place that symmetry doesn't fix is usually taken from those bands, and is only rough.", "The change that spin–orbit coupling makes to the gap is from HSE06 made self-consistent with it.", "In our tests on five halides of Tl or Pb, HSE06's gap with the coupling was 0.4 to 1.0 eV narrower than the measured one.", "Coordinates of k are in the reciprocal axes of the conventional cell."], "structure": {"cell": {"a": 4.527, "c": 4.716}, "sites": [["Pb", "1a", 0, 0, 0], ["B", "2b", "1/3", "2/3", 0.4364], ["O", "3c", 0.3998, 0, 0.3381], ["F", "2b", "1/3", "2/3", 0.7451]], "relaxed_in": "r²SCAN", "starting_structure": "a calculated one from the Open Quantum Materials Database"}, "values": {"band_gap_eV": 6.73, "gap_type": "indirect", "valence_top_at": "near k = (0.67, −0.33, 0.15)", "conduction_bottom_at": "M", "least_direct_gap_eV": 6.95, "least_direct_gap_at": "near k = (0.44, 0, 0)", "band_gap_with_spin_orbit_eV": 6.11, "least_direct_gap_with_spin_orbit_eV": 6.29}, "ground_state": {"method": "r²SCAN", "program": "dft", "energy_above_hull_meV_per_atom": 0, "band_gap_eV": 5.87, "band_gap_with_spin_orbit_eV": 5.21, "magnetic_order": "none"}, "run_times": {"this_property": ["HSE06 single point with band energies, 2 runs (8 atoms, 4×4×4 k-mesh): 8 s (bands at 3 k-points) and 9 s (bands at 4 k-points) on 16 vCPUs (AMD EPYC).", "HSE06+SOC single point with band energies (8 atoms, 4×4×4 k-mesh, bands at 3 k-points): 42 s on 16 vCPUs (AMD EPYC).", "Together these used 16 vCPU-minutes."]}}